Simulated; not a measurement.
{"formula": "YIrPtSi2", "space_group": "P4/nmm", "property": "Bader charges", "method": {"name": "r²SCAN, with Bader's analysis of the density", "program": "our DFT code", "known_error": "In our tests on over 100 crystals, our DFT code's and VASP's mean charges of an element differed by 0.01 e in the median, and by about 0.3 e at most, in perchlorates, where our DFT code's match a calculation with all the electrons."}, "notes": ["A Bader charge is not an oxidation state: in a salt it's usually smaller, and in an alloy it also counts how the atoms share the space.", "Our own script averages the atoms' charges, and gives any maximum of the density on a bond between two like atoms of a non-metal or metalloid to those atoms.", "Electrons between the atoms, as in an electride, count as an atom's unless the density has a maximum there.", "The values leave out spin–orbit coupling."], "values": {"mean_charges_e": {"Y": 1.82, "Ir": -1.57, "Pt": -2.37, "Si": 1.06}, "mean_basin_volumes_Å3": {"Y": 14.5, "Ir": 22.0, "Pt": 25.5, "Si": 10.9}}, "structure": {"origin_choice": 2, "cell": {"a": 4.112, "c": 9.918}, "sites": [["Y", "2c", 0.25, 0.25, 0.2517], ["Ir", "2a", 0.75, 0.25, 0], ["Pt", "2c", 0.25, 0.25, 0.6294], ["Si", "2b", 0.75, 0.25, 0.5], ["Si", "2c", 0.25, 0.25, 0.8722]], "relaxed_in": "r²SCAN", "starting_structure": "a calculated one from the Open Quantum Materials Database"}, "ground_state": {"method": "r²SCAN", "program": "our DFT code", "energy_above_hull_meV_per_atom": 0, "magnetic_order": "none"}, "run_times": {"this_property": ["Our DFT code, r²SCAN single point with Bader charges (10 atoms, 576 k-points): 44 s on 4 vCPUs (AMD EPYC)."]}}